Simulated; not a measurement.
{"formula": "Cs3As", "space_group": "P6_3cm", "property": "relaxed structure and ground state", "method": {"name": "MS2", "program": "VASP 6.6.1", "in_general": "The crystal is relaxed with density functional theory in VASP, a plane-wave PAW code, using MS2, a meta-GGA functional, with spin. DFT starts from a learned potential's guess (PET-MAD or PET-OMat) where that lies near the starting structure, and from the starting structure too where the guess goes far. A few collinear magnetic orders are tried wherever a moment survives, and the relaxation keeps the starting symmetry unless such an order lowers it. All this is at 0 K, for perfectly ordered crystals, without zero-point energy, spin–orbit coupling, a Hubbard U or long-range dispersion forces. VASP gives the energies, forces and stresses, and our own optimiser moves the atoms and the cell, with the stress corrected for the finite cutoff. In our tests, runs on one structure settled in states up to 0.17 eV per atom apart, and volumes were up to 8% too small."}, "structure": {"cell": {"a": 10.808, "c": 11.217}, "sites": [["Cs", "2a", 0, 0, 0], ["Cs", "4b", "1/3", "2/3", 0.1261], ["Cs", "6c", 0.2906, 0, 0.2429], ["Cs", "6c", 0.3704, 0, 0.9115], ["As", "6c", 0.3273, 0, 0.577]], "relaxed_in": "MS2", "starting_structure": "a measured one from the Crystallography Open Database", "before_relaxation": {"space_group": "P6_3cm", "cell": {"a": 10.783, "c": 11.147}, "sites": [["Cs", "2a", 0, 0, 0], ["Cs", "4b", "1/3", "2/3", 0.1258], ["Cs", "6c", 0.2957, 0, 0.2427], ["Cs", "6c", 0.3669, 0, 0.9112], ["As", "6c", 0.3284, 0, 0.5773]]}}, "values": {"volume_Å3_per_atom": 47.29, "density_g_per_cm3": 4.16, "formation_energy_eV_per_atom": -0.305, "band_gap_eV": 0.28, "least_direct_gap_eV": 0.31, "magnetic_order": "none"}, "measured": ["Measured at an unlisted temperature: a = 10.783 Å and c = 11.147 Å (Hirt and Deiseroth, Zeitschrift für Kristallographie - New Crystal Structures 218, 6, 2003; COD 8100296). The relaxed volume is 1.1% larger. In the measured cell, the relaxed fractional coordinates put every atom within 0.06 Å of its measured place."], "notes_on_the_results": {"notes": ["Relaxed Cs₃As: space group P6_3cm, 24 atoms in the primitive cell, 47.29 Å³ per atom, 4.16 g/cm³", "Neighbours: Cs1 has 3 As at 3.64 Å [CsAs₃, with angles of 115°]. Cs2 has 3 As at 3.68 Å [CsAs₃, with angles of 118°]. Cs3 has 3 As (1 at 3.77 and 2 at 3.84 Å) and 1 Cs at 3.82 Å [CsAs₃, with angles of 106 and 121°; 1 more As at 4.53 Å]. Cs4 has 4 As (1 at 3.76, 1 at 3.78 and 2 at 4.22 Å) and 7 Cs at 3.82 to 4.18 Å [CsAs₄ tetrahedron, uneven bonds, angles 93 to 127°]. As has 10 Cs at 3.64 to 4.22 Å.", "Formation energy: −0.305 eV per atom, from bcc Cs (space group Im-3m) and grey As (space group R-3m).", "Magnetism: no moments survive from a start with parallel spins.", "Band gap (MS2): 0.28 eV, indirect, from M to Γ. The least direct gap is 0.31 eV, at Γ."]}, "run_times": {"this_calculation": ["VASP, MS2 single point (24 atoms, 2×2×2 k-mesh, spin-polarised, light settings): 27 min on 4 vCPUs (AMD EPYC).", "The learned potential PET-OMat, finite-difference Hessian to precondition DFT's relaxation, 2 runs (24 atoms): 9 to 16 s each on 4 vCPUs (AMD EPYC).", "VASP, MS2 relaxation, 2 runs (24 atoms): 22 min (3×3×3 k-mesh, 3 steps) and 48 min (18 k-points, 7 steps) on 16 vCPUs (AMD EPYC).", "VASP, MS2 single point with band energies (24 atoms, 3×3×3 k-mesh, bands at 65 k-points): 35 min on 16 vCPUs (Intel Xeon).", "Together these used 30 vCPU-hours."]}}